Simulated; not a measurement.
{"formula": "Ag6Au5Zn", "space_group": "Immm", "property": "relaxed structure and formation energy", "method": {"name": "r²SCAN", "program": "dft", "known_error": "On alloys and other crystals with few anions or none in our tests, it missed measured formation enthalpies by 0.05 eV per atom and volumes by 1.5% on average. Its competing phases and elements may have used any of our builds. Put on one zero, their energies agreed within 0.13 meV per atom in nine of ten, but about one magnetic run in fifty ended in another state."}, "notes": ["A learned potential took the relaxation's first steps, and DFT finished it. No distortion of lower symmetry was looked for, except any that an order of spins or orbitals brings, so the crystal may be unstable against one.", "The values with spin–orbit coupling rest on a further run, with no atom moved. All the others leave it out.", "The hull is built from a list of measured and predicted phases of these elements, in the same method. Most of those were relaxed by a learned potential and then loosely by DFT, which in a few left the potential's cell as it was.", "In our tests the cohesive energies of 22 transition metals missed by 0.4 eV per atom on average, and a compound carries its elements' errors in proportion.", "The states at the Fermi level are averaged over about 0.1 eV.", "A label such as Ag1 counts that element's sites, in the structure's order.", "The formation energy is relative to fcc Ag, fcc Au and hcp Zn.", "Our list of phases has no other structure of this formula, so none was compared."], "values": {"formation_energy_eV_per_atom": -0.082, "energy_above_hull_meV_per_atom": 18, "cohesive_energy_eV_per_atom": 3.07, "band_gap_eV": 0.0, "states_at_fermi_level_per_eV_per_atom": 0.26, "unenhanced_sommerfeld_coefficient_mJ_per_K2_per_mol_of_atoms": 0.62, "density_g_per_cm3": 13.73, "volume_Å3_per_atom": 17.11, "magnetic_order": "none", "formation_energy_with_spin_orbit_eV_per_atom": -0.081, "band_gap_with_spin_orbit_eV": 0.0, "states_at_fermi_level_with_spin_orbit_per_eV_per_atom": 0.27, "dimensions_of_bonding": 3, "is_polar": false, "nearest_neighbours_Å": {"Au–Zn": 2.77, "Ag–Au": 2.84, "Ag–Ag": 2.85, "Au–Au": 2.88}, "neighbours": {"Ag1": "6 Au (2 at 2.84, 2 at 2.90 and 2 at 2.93 Å), 4 Ag at 2.85 Å and 2 Zn at 2.92 Å [cuboctahedron]", "Ag2": "4 Ag (2 at 2.85 and 2 at 2.87 Å), 7 Au (1 at 2.89, 5 at 2.91 and 1 at 3.01 Å) and 1 Zn at 2.91 Å [cuboctahedron]", "Au1": "4 Au at 2.88 Å and 8 Ag (4 at 2.90 and 4 at 2.91 Å) [cuboctahedron]", "Au2": "4 Au (2 at 2.88 and 2 at 2.92 Å) and 8 Ag (2 at 2.89, 4 at 2.91 and 2 at 2.93 Å) [cuboctahedron]", "Au3": "2 Zn at 2.77 Å, 8 Ag (2 at 2.84, 4 at 2.91 and 2 at 3.01 Å) and 2 Au at 2.92 Å [cuboctahedron]", "Zn": "4 Au at 2.77 Å and 8 Ag (4 at 2.91 and 4 at 2.92 Å) [cuboctahedron]"}, "lowest_mixture_of_other_formulas": [{"formula": "Ag4Au3", "space_group": "Immm", "share_of_atoms": 0.467, "formation_energy_eV_per_atom": -0.074, "structure_is_from": "Alexandria"}, {"formula": "AgAu2Zn", "space_group": "P4/mmm", "share_of_atoms": 0.333, "formation_energy_eV_per_atom": -0.162, "structure_is_by_analogy": true}, {"formula": "Ag3Au", "space_group": "Pm-3m", "share_of_atoms": 0.2, "formation_energy_eV_per_atom": -0.059, "structure_is_from": "the Materials Project"}], "energy_above_that_mixture_meV_per_atom": 18}, "structure": {"cell": {"a": 4.027, "b": 8.385, "c": 12.163}, "sites": [["Ag", "4g", 0, 0.2483, 0], ["Ag", "8l", 0, 0.2497, 0.3338], ["Au", "2b", 0, 0.5, 0.5], ["Au", "4i", 0, 0, 0.1697], ["Au", "4j", 0.5, 0, 0.3432], ["Zn", "2c", 0.5, 0.5, 0]], "relaxed_in": "r²SCAN", "before_relaxation": {"source": "a calculated one from the Alexandria database", "space_group": "Immm", "cell": {"a": 4.055, "b": 8.466, "c": 12.357}, "sites": [["Ag", "4g", 0, 0.2497, 0], ["Ag", "8l", 0, 0.2501, 0.3336], ["Au", "2b", 0, 0.5, 0.5], ["Au", "4i", 0, 0, 0.1693], ["Au", "4j", 0.5, 0, 0.3419], ["Zn", "2c", 0.5, 0.5, 0]]}}, "notes_on_the_results": {"notes": ["The relaxed crystal is itself among the listed phases, one from Alexandria.", "No lower state came from starting with parallel spins."]}, "run_times": {"relaxation_and_ground_state": ["The learned potential PET-MAD, first guess at the structure, which DFT may not use (12 atoms): 12 s on 4 vCPUs (Intel Xeon).", "r²SCAN single point, 5 runs (12 atoms): from 12 s (144 k-points, light settings) to 34 s (432 k-points) on 4 vCPUs, summing to 1.7 min.", "r²SCAN relaxation, 2 runs (12 atoms, 5 steps): 8 s (189 k-points) and 26 s (432 k-points) on 16 vCPUs (AMD EPYC).", "r²SCAN single point with band energies (12 atoms, 288 k-points, bands at 193 k-points): 17 s on 16 vCPUs (AMD EPYC).", "r²SCAN single point with density of states (12 atoms, 128 k-points, 1,024-point k-mesh for the density of states): 21 s on 16 vCPUs (AMD EPYC).", "r²SCAN+SOC single point with density of states (12 atoms, 128 k-points, 1,024-point k-mesh for the density of states): 52 s on 16 vCPUs (AMD EPYC).", "Together these used 41 vCPU-minutes."]}}